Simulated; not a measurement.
{"material": "amorphous SiO₂/largely crystalline HfO₂ with an oxide layer of 75% Sc and 25% In", "family": "dipole layers between amorphous silica and largely crystalline hafnia", "design": {"dopant": "Sc", "codopant": "In", "share": 25}, "added_cations_1e14_per_cm2": {"In": 1.81, "Sc": 5.44}, "method": "Learned potentials made this structure. NEP89 quenched the two films, and PET-MAD relaxed them, and then, with every mass set to 25 u, melted the middle of the stack at 5000 K, held it at 3200 K for 4.5 ps, cooled it to 1400 K in 9 ps and then to 100 K, and relaxed it. r²SCAN at 500 eV (PAW, Γ point, dipole correction) then relaxed it for up to 12 steps, towards 0.12 eV/Å. Atoms tagged 0 stayed where the potentials put them, and those tagged 2 moved as one body. The undoped stacks' and crystalline oxides' values were calculated beforehand in the DFT code, with the same PAW files. A threshold shift is the vacuum step of a blank, which is the same stack with a layer of HfO₂, less this stack's.", "check_against_measurements": "This method missed its check: for six elements, differences between mean shifts were 0.32 V off, where 0.25 was allowed and predicting no change gives 0.44. That supports a large change's direction, and not its size. The other quantities are unchecked. No measured shift was compared for In. Measured with Sc alone, in other stacks: −0.05 V for a whole film of its oxide, with fixed charge taken out (Adachi et al., ECS Transactions 11(4), 157, 2007).", "limits": "There is no silicon channel, gate metal or fixed charge, and the layer was put at the interface by hand. The potentials have no explicit long-range electrostatics. PET-MAD's energies favour large dipoles more than r²SCAN's do, so it probably exaggerates differences between layers. The slab's free faces can set its gap. The melt's height is fixed by an assumed volume for each oxide, which the added thickness mostly repeats.", "note": "This is one small glass. Its step scatters from glass to glass by 0.6 to 1.2 V, depending on the layer, so only the mean of many is a prediction. A state's shares are as the DFT code divides it among the atoms, and another division would give other shares.", "zero_of_the_shifts": "The blank only adds HfO₂ to HfO₂, which should shift nothing, yet its vacuum step lies 0.26 ± 0.05 V from that of the stack with no layer, for an unknown cause. So the zero of these shifts is unsure by about that much, and those from the blank were mostly more negative than the measured ones. This layer's mean shift is negative from the blank and positive from the stack with no layer, so the calculation doesn't show which way it moves a threshold.", "threshold_shift_of_all_cells_V": {"mean": -0.006, "standard_error": 0.071, "cells": 124, "mean_from_the_stack_with_no_layer": 0.261}, "r2SCAN": {"vacuum_step_hafnia_less_silica_eV": -1.444, "slab_gap_eV": 3.845, "highest_filled_state_shares": {"O": 0.94, "Si": 0.0, "Hf": 0.04, "Sc": 0.01, "In": 0.0}, "lowest_empty_state_shares": {"O": 0.54, "Si": 0.05, "Hf": 0.06, "Sc": 0.05, "In": 0.31}, "threshold_shift_V": -0.259, "largest_force_left_eV_per_angstrom": 0.061, "dopants": {"In": {"effective_coordination_number": 4.27, "oxygen_bond_angstrom": 2.092, "share_of_its_oxygens_on_Si": 0.6, "share_of_its_oxygens_on_Hf": 0.4}, "Sc": {"effective_coordination_number": 4.81, "oxygen_bond_angstrom": 2.079, "share_of_its_oxygens_on_Si": 0.5, "share_of_its_oxygens_on_Hf": 0.69}}, "Si_O_Si_bridges": 39, "oxygens_on_one_Si": 18, "O_O_bonds": 0}, "structure_from_the_learned_potentials": {"cell_angstrom": [10.5, 10.5, 29.0], "elements": "O O O O O Si Si Si Si O Si Si O O O O O O O O Si Si O O Si Si O O O O Si O O Si Si O O Si O O Si Si Si Si O Si O O O O O O Si Si O O O Si O O O O O Si O O O O O Si O O Hf O Hf Hf Hf Hf O O O O O O O O O O O Hf O O O O O O O O O O O O O O Hf Hf Hf O O O O O Hf Hf Hf O O O O O Hf Hf Hf Hf Hf Hf O Hf O Hf Hf O O O O O Hf Hf O O Hf O O O O O O Sc Sc O O Sc O O O O Sc Sc In O Sc In O O", "tags": "01101001111001001110010101100011110000111111101110000111000000000011100122111121112121122122212112121221121221212121121212212222112211112122211211111111111111111111", "positions_angstrom": [[1.5, 6.109, 8.729], [1.748, 4.121, 11.353], [0.22, 2.157, 11.548], [9.453, 1.032, 5.402], [8.381, 7.594, 12.385], [4.208, 8.184, 6.408], [9.647, 2.476, 6.197], [8.706, 3.246, 15.034], [9.633, 0.921, 11.418], [4.178, 9.498, 10.963], [8.009, 4.53, 9.619], [3.072, 6.487, 8.596], [7.533, 4.379, 8.099], [0.667, 6.366, 13.039], [8.498, 3.562, 5.784], [2.8, 2.696, 7.722], [2.251, 1.661, 9.998], [3.105, 7.459, 12.373], [6.684, 5.58, 13.234], [9.347, 2.106, 7.76], [7.524, 4.675, 6.512], [6.982, 7.219, 13.084], [7.769, 8.031, 7.841], [4.505, 4.927, 11.986], [6.704, 9.218, 7.871], [10.479, 6.59, 9.057], [5.179, 7.004, 16.349], [3.265, 4.152, 5.637], [8.193, 6.123, 6.128], [9.105, 8.671, 5.601], [1.095, 7.245, 14.405], [6.325, 3.152, 12.185], [9.347, 0.493, 9.891], [7.124, 2.117, 11.27], [9.963, 10.041, 5.914], [0.976, 9.902, 5.394], [5.645, 8.907, 6.686], [2.952, 1.328, 8.586], [6.134, 0.957, 10.751], [0.82, 8.752, 13.893], [4.249, 7.875, 11.33], [2.329, 2.347, 14.133], [1.84, 2.474, 11.308], [6.083, 4.739, 11.966], [9.453, 5.337, 9.549], [2.338, 2.895, 6.165], [0.005, 7.08, 15.587], [2.516, 6.572, 14.841], [5.725, 7.712, 12.109], [3.351, 7.867, 7.761], [0.69, 3.065, 6.033], [9.98, 10.101, 7.536], [4.397, 5.188, 6.275], [5.168, 10.377, 10.023], [6.0, 9.188, 9.312], [3.85, 6.912, 10.016], [5.934, 4.643, 6.072], [2.359, 10.478, 6.009], [3.961, 5.355, 7.844], [3.424, 9.337, 5.588], [2.252, 0.192, 7.642], [2.692, 1.472, 5.415], [4.458, 0.77, 8.85], [8.807, 7.499, 6.734], [10.143, 7.243, 7.597], [4.354, 6.725, 5.66], [0.013, 7.663, 10.23], [6.916, 5.226, 10.618], [7.998, 2.977, 10.168], [9.003, 0.622, 8.318], [7.481, 0.161, 7.888], [10.134, 10.206, 12.339], [3.857, 4.962, 23.177], [5.007, 3.211, 23.602], [7.524, 8.619, 19.405], [4.387, 1.441, 16.822], [10.298, 10.024, 18.372], [8.627, 8.181, 16.16], [10.257, 3.22, 23.606], [9.834, 3.739, 16.182], [3.836, 5.417, 18.839], [1.483, 9.984, 19.783], [2.565, 3.218, 23.552], [1.948, 3.945, 14.033], [5.327, 4.962, 21.788], [8.921, 10.248, 19.762], [10.051, 5.096, 18.821], [5.326, 8.464, 21.785], [10.253, 10.219, 23.601], [5.22, 3.995, 18.425], [7.811, 10.218, 23.551], [7.853, 8.467, 21.594], [5.328, 1.465, 21.783], [8.913, 2.949, 19.593], [2.562, 10.215, 23.548], [4.722, 4.456, 16.493], [8.762, 1.045, 17.67], [2.606, 1.47, 21.593], [8.857, 1.633, 14.961], [2.604, 8.469, 21.589], [8.309, 9.765, 14.906], [5.004, 10.214, 23.598], [5.002, 6.712, 23.6], [6.94, 4.832, 17.957], [10.218, 10.498, 14.523], [1.192, 10.22, 22.075], [1.912, 5.046, 19.348], [7.855, 4.966, 21.596], [10.253, 6.716, 23.602], [0.998, 1.279, 18.001], [7.81, 6.72, 23.551], [7.091, 9.058, 17.349], [6.446, 3.214, 22.076], [4.945, 8.788, 17.202], [1.195, 3.22, 22.077], [3.007, 7.871, 17.493], [7.178, 6.7, 19.945], [7.857, 1.47, 21.595], [6.193, 1.911, 17.677], [7.814, 3.218, 23.553], [3.399, 6.046, 16.624], [3.855, 8.463, 23.174], [9.105, 8.467, 23.179], [8.132, 4.899, 19.525], [6.441, 6.714, 22.077], [9.108, 4.966, 23.18], [2.561, 6.719, 23.544], [3.86, 1.464, 23.177], [1.563, 6.868, 19.948], [7.557, 1.424, 19.379], [6.443, 10.215, 22.076], [0.076, 8.469, 21.789], [3.609, 0.046, 18.071], [6.459, 3.28, 19.978], [3.687, 2.609, 18.455], [1.692, 5.105, 17.336], [9.109, 1.469, 23.18], [2.439, 1.334, 19.379], [0.078, 1.473, 21.789], [2.606, 4.964, 21.591], [1.19, 6.718, 22.073], [5.052, 8.354, 19.09], [6.459, 10.318, 19.977], [0.076, 4.968, 21.787], [9.303, 8.205, 18.247], [5.402, 10.456, 15.978], [1.029, 1.468, 14.522], [7.413, 0.633, 16.119], [6.627, 5.51, 15.812], [7.218, 3.59, 15.476], [1.412, 3.135, 19.899], [10.194, 8.122, 12.058], [8.343, 6.233, 16.566], [10.355, 9.653, 16.365], [7.14, 7.463, 14.696], [2.704, 1.942, 12.567], [10.202, 5.599, 16.884], [2.868, 5.547, 12.712], [10.178, 2.809, 18.016], [8.273, 1.394, 12.136], [3.005, 8.343, 19.484], [0.222, 4.28, 12.807], [9.009, 4.023, 13.657], [3.493, 2.064, 15.189]]}, "structure_after_r2SCAN": {"cell_angstrom": [10.5, 10.5, 29.0], "elements": "O O O O O Si Si Si Si O Si Si O O O O O O O O Si Si O O Si Si O O O O Si O O Si Si O O Si O O Si Si Si Si O Si O O O O O O Si Si O O O Si O O O O O Si O O O O O Si O O Hf O Hf Hf Hf Hf O O O O O O O O O O O Hf O O O O O O O O O O O O O O Hf Hf Hf O O O O O Hf Hf Hf O O O O O Hf Hf Hf Hf Hf Hf O Hf O Hf Hf O O O O O Hf Hf O O Hf O O O O O O Sc Sc O O Sc O O O O Sc Sc In O Sc In O O", "tags": "01101001111001001110010101100011110000111111101110000111000000000011100122111121112121122122212112121221121221212121121212212222112211112122211211111111111111111111", "positions_angstrom": [[1.5, 6.109, 8.729], [1.644, 4.072, 11.308], [0.13, 2.1, 11.503], [9.453, 1.032, 5.402], [8.247, 7.529, 12.419], [4.208, 8.184, 6.408], [9.647, 2.476, 6.197], [8.452, 3.087, 14.892], [9.544, 0.875, 11.414], [4.105, 9.472, 10.93], [7.98, 4.524, 9.623], [3.072, 6.487, 8.596], [7.533, 4.379, 8.099], [0.49, 6.281, 12.94], [8.498, 3.562, 5.784], [2.8, 2.696, 7.722], [2.211, 1.625, 9.98], [2.974, 7.421, 12.326], [6.554, 5.51, 13.184], [9.347, 2.106, 7.76], [7.524, 4.675, 6.512], [6.827, 7.154, 13.068], [7.769, 8.031, 7.841], [4.382, 4.908, 11.924], [6.704, 9.218, 7.871], [10.471, 6.576, 9.05], [4.88, 6.802, 16.228], [3.265, 4.152, 5.637], [8.193, 6.123, 6.128], [9.105, 8.671, 5.601], [0.872, 7.115, 14.346], [6.19, 3.111, 12.108], [9.296, 0.444, 9.887], [7.055, 2.096, 11.236], [9.963, 10.041, 5.914], [0.976, 9.902, 5.394], [5.645, 8.907, 6.686], [2.952, 1.328, 8.586], [6.103, 0.898, 10.744], [0.632, 8.636, 13.87], [4.146, 7.853, 11.32], [2.088, 2.255, 14.099], [1.747, 2.431, 11.275], [5.96, 4.698, 11.9], [9.431, 5.331, 9.567], [2.338, 2.895, 6.165], [-0.253, 6.897, 15.48], [2.294, 6.44, 14.76], [5.602, 7.673, 12.094], [3.351, 7.867, 7.761], [0.69, 3.065, 6.033], [9.98, 10.101, 7.536], [4.397, 5.188, 6.275], [5.13, 10.335, 10.014], [5.979, 9.162, 9.302], [3.825, 6.889, 10.007], [5.934, 4.643, 6.072], [2.359, 10.478, 6.009], [3.961, 5.355, 7.844], [3.424, 9.337, 5.588], [2.252, 0.192, 7.642], [2.692, 1.472, 5.415], [4.458, 0.77, 8.85], [8.807, 7.499, 6.734], [10.143, 7.243, 7.597], [4.354, 6.725, 5.66], [-0.025, 7.666, 10.204], [6.842, 5.201, 10.588], [7.96, 2.967, 10.163], [9.003, 0.622, 8.318], [7.481, 0.161, 7.888], [9.99, 10.139, 12.33], [3.512, 4.737, 23.064], [4.662, 2.986, 23.489], [7.171, 8.402, 19.284], [4.096, 1.218, 16.756], [9.98, 9.81, 18.308], [8.353, 8.007, 16.082], [9.912, 2.996, 23.493], [9.556, 3.561, 16.066], [3.525, 5.202, 18.739], [1.165, 9.772, 19.684], [2.22, 2.993, 23.44], [1.727, 3.858, 13.997], [4.983, 4.737, 21.675], [8.579, 10.041, 19.669], [9.738, 4.879, 18.711], [4.982, 8.239, 21.673], [9.909, 9.994, 23.488], [4.921, 3.794, 18.313], [7.467, 9.993, 23.439], [7.509, 8.243, 21.481], [4.983, 1.24, 21.67], [8.591, 2.731, 19.479], [2.217, 9.99, 23.436], [4.444, 4.258, 16.395], [8.448, 0.818, 17.563], [2.261, 1.245, 21.481], [8.595, 1.47, 14.878], [2.26, 8.244, 21.476], [8.092, 9.609, 14.828], [4.659, 9.989, 23.486], [4.657, 6.487, 23.488], [6.652, 4.625, 17.84], [9.997, 10.368, 14.506], [0.848, 9.995, 21.963], [1.593, 4.822, 19.242], [7.51, 4.741, 21.484], [9.908, 6.492, 23.489], [0.675, 1.075, 17.912], [7.466, 6.496, 23.439], [6.783, 8.858, 17.24], [6.101, 2.989, 21.964], [4.64, 8.583, 17.073], [0.851, 2.996, 21.965], [2.712, 7.654, 17.402], [6.858, 6.478, 19.831], [7.512, 1.245, 21.482], [5.904, 1.717, 17.565], [7.469, 2.993, 23.44], [3.119, 5.824, 16.546], [3.51, 8.238, 23.062], [8.76, 8.242, 23.067], [7.823, 4.685, 19.42], [6.097, 6.489, 21.964], [8.763, 4.742, 23.068], [2.216, 6.494, 23.432], [3.515, 1.239, 23.064], [1.251, 6.645, 19.831], [7.23, 1.209, 19.274], [6.098, 9.99, 21.963], [-0.268, 8.244, 21.677], [3.289, -0.18, 17.974], [6.135, 3.071, 19.867], [3.405, 2.387, 18.395], [1.398, 4.903, 17.23], [8.764, 1.244, 23.068], [2.118, 1.124, 19.276], [-0.267, 1.248, 21.677], [2.261, 4.739, 21.479], [0.846, 6.493, 21.96], [4.773, 8.126, 18.96], [6.113, 10.114, 19.866], [-0.268, 4.743, 21.675], [8.98, 8.001, 18.171], [5.102, 10.262, 15.871], [0.784, 1.37, 14.462], [7.119, 0.461, 15.991], [6.358, 5.328, 15.732], [6.96, 3.442, 15.312], [1.085, 2.914, 19.795], [10.052, 8.07, 12.018], [8.082, 6.044, 16.449], [10.112, 9.451, 16.311], [6.868, 7.383, 14.675], [2.55, 1.869, 12.557], [9.932, 5.408, 16.774], [2.717, 5.503, 12.643], [9.834, 2.589, 17.881], [8.191, 1.374, 12.115], [2.714, 8.117, 19.38], [0.047, 4.209, 12.72], [8.822, 3.856, 13.527], [3.23, 1.94, 15.164]]}, "run_times": ["melt and quench of 2 cells with the learned potential PET-MAD, 64 runs (164 atoms): 2,433 to 5,319 s each on 4 vCPUs (AMD EPYC, Intel Xeon).", "r²SCAN relaxation, 126 runs (164 atoms): 102 to 1,076 s each on 16 vCPUs (AMD EPYC, Intel Xeon).", "HSE06 single point, 4 runs (164 atoms): 652 to 1,494 s each on 16 vCPUs (AMD EPYC, Intel Xeon)."]}